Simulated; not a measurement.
{"formula": "Zr5Sb3As", "space_group": "P6_3/mcm", "property": "plasma frequency and Fermi velocity", "method": {"name": "r²SCAN", "program": "The DFT code and BoltzTraP2 26.3.1", "known_error": "In our tests on 28 metals, its plasma frequencies missed the measured ones by 13% in the median and were mostly too high, most of all in the magnets Fe and FeSn, at 1.7 and 2.6 times the measured."}, "notes": ["BoltzTraP2 interpolated the bands from 324 irreducible k-points. The sums over the Fermi surface are at 300 K, without spin–orbit coupling. The plasma frequency is Drude's, unscreened. All electrons are taken to have one mean free path λ, which isn't calculated. Correlations that make electrons heavier are left out."], "values": {"plasma_frequency_eV": 3.17, "rms_fermi_velocity_1e5_m_per_s": 3.48, "resistivity_times_mean_free_path_1e-16_ohm_m2": 18.6, "lowest_plasma_frequency_eV": 2.85, "highest_plasma_frequency_eV": 3.71, "resistivity_times_mean_free_path_along_best_axis_1e-16_ohm_m2": 13.8, "resistivity_times_mean_free_path_along_worst_axis_1e-16_ohm_m2": 22.3}, "structure": {"cell": {"a": 8.629, "c": 5.95}, "sites": [["Zr", "4d", "1/3", "2/3", 0], ["Zr", "6g", 0.2625, 0, 0.25], ["Sb", "6g", 0.6043, 0, 0.25], ["As", "2b", 0, 0, 0]], "relaxed_in": "r²SCAN", "starting_structure": "a calculated one from the Materials Project"}, "ground_state": {"method": "r²SCAN", "program": "dft", "energy_above_hull_meV_per_atom": 23, "magnetic_order": "none"}, "notes_on_the_results": {"notes": ["The plasma frequency is 2.85 eV in the ab plane and 3.71 along c, with a root mean square of 3.17.", "The resistivity times λ is 22.3 × 10⁻¹⁶ Ω m² in the ab plane and 13.8 along c, with a harmonic mean of 18.6."]}, "run_times": {"this_property": ["r²SCAN single point with band energies, 7 runs (18 atoms, 175 k-points): from 12 s (bands at 35 k-points) to 40 s (bands at 324 k-points) on 16 vCPUs (AMD EPYC), summing to 3.1 min.", "BoltzTraP2, band interpolation and Boltzmann transport, 4 runs (18 atoms): from 3 s (8 bands, 35 irreducible k-points) to 4 s (9 bands, 324 irreducible k-points) on 4 vCPUs (AMD EPYC), summing to 14 s.", "Together these used 51 vCPU-minutes."]}}